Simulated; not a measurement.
{"title": "Cu dissolved in W₂C", "series": ["Cu in conducting carbides, between the sites", "Cu in conducting carbides, on a metal's site", "Cu in conducting carbides, on a non-metal's site", "Guests in W₂C, between the sites", "Guests in W₂C, on the C site", "Guests in W₂C, on the W site"], "method": "Plane-wave PAW DFT in our DFT code, in a neutral periodic cell of the ideal crystal, of fixed size, at 0 K, with no zero-point energy or spin–orbit coupling. The learned potential PET-OMat-S 1.0 proposed starting structures, and gives none of the values. r²SCAN relaxed them with quicker settings: a 2×2×2 k-mesh, a smearing of 0.2 eV, coarser grids, larger cores for a host's late metals, and plane waves that fade out around 390 eV. r²SCAN's energies are single points at those structures, on a 6×6×6 mesh (interpolated from a coarser one) with that cutoff at 450 eV and a search for lower electronic and magnetic states, and are extrapolated from a smearing of 0.1 eV to none. PBEsol, RPBE and optB86b-vdW gave single points on the coarse mesh, with spin only where r²SCAN has moments and with those structures stretched to each one's own lattice, and take r²SCAN's correction for the mesh.", "definitions": "A solution energy is that of putting one guest atom in the crystal, and is positive where that costs energy. The guest comes from face-centred cubic Cu. A removed host atom goes to a reservoir at either of two limits. Each is where the host meets that pure element (body-centred cubic W; diamond) or, if that comes first, where the other element's vacancies cost nothing. Each method has its own limits, which are named as in r²SCAN. These are outer bounds, which ignore antisites, the host's other compounds and any that the guest would form. A relaxation volume is by how much the defect would swell the crystal at a fixed shape (which the bulk modulus also assumes), from the cell's pressure. The strain energy is roughly what that swelling would take off the solution energy, and hasn't been taken off. A route's highest saddle includes the making of any vacancy, and so is its activation energy in equilibrium, along its easiest direction. Routes and sites that aren't listed aren't compared, and may be lower.", "known_errors": "These solution energies haven't been checked against measurements. Interstitials' barriers in compounds haven't been checked against measurements. In compounds, activation energies were on average 51% off the measured ones, and 9 of 10 were too high. That misses our mark for the values. In tests, a final mesh 1.6 times as dense moved 9 solution energies by 0.03 eV on average (0.9% of their size, and 0.06 eV at most). Cells of twice the size moved 15 solution energies by 0.05 eV on average (1.4% of their size, and 0.19 eV at most). VASP in our DFT code's place moved 9 solution energies by 0.01 eV on average (0.3% of their size, and 0.03 eV at most).", "host": {"name": "W₂C", "structure": "ε-Fe₂N type, a hexagonal metal with half its octahedral holes filled", "space_group": "P-31m (162)", "r²SCAN lattice constants, Å": [5.226, 5.226, 4.745], "r²SCAN bulk modulus, GPa": 352, "supercell": "108 sites, at least 11.48 Å from their images", "formation energy, eV per atom": {"r²SCAN": -0.03, "PBEsol": -0.08, "RPBE": -0.05, "optB86b-vdW": -0.07}, "r²SCAN mean Bader charges, e": {"W": 0.89, "C": -1.78}, "r²SCAN chemical potentials, in eV from the pure elements'": {"W-rich": {"W": 0.0, "C": -0.08}, "C-rich": {"W": -0.04, "C": 0.0}}}, "sites": {"on the W site": {"solution energy, eV": {"against pure W": {"r²SCAN": 1.08, "PBEsol": 1.3, "RPBE": 1.15, "optB86b-vdW": 1.22}, "W-rich": {"r²SCAN": 1.08, "PBEsol": 1.28, "RPBE": 1.12, "optB86b-vdW": 1.2}, "C-rich": {"r²SCAN": 1.04, "PBEsol": 1.18, "RPBE": 1.07, "optB86b-vdW": 1.12}}, "agreement": "r²SCAN, PBEsol, RPBE and optB86b-vdW put its value against pure W from 1.08 to 1.30 eV, a spread of 20% of r²SCAN's value.", "in r²SCAN": {"guest's nearest atoms' distances, Å": {"C": [2.1, 2.15, 2.15], "W": [2.7]}, "guest's Bader charge, e": 0.29, "guest's Bader volume, Å³": 10.9, "guest's moment, μB": 0.0, "relaxation volume, Å³": -1.4, "those distances in the perfect crystal, Å": {"C": [2.1, 2.12, 2.12]}, "guest's distance from the site, Å": 0.36, "largest move of a host atom, Å": 0.13, "strain energy of the fixed cell, eV": 0.0, "atoms around the guest (x y z from it, Å)": "C -0.97 -1.68 0.82; C 1.60 -0.23 -1.42; C -1.00 1.26 -1.42; W 0.80 1.39 2.17; W -1.83 -0.26 2.07; W 0.69 -1.71 2.07; W -0.16 2.80 -0.26; W 2.50 1.26 -0.26; W 0.74 1.29 -2.61; W -2.76 1.33 -0.28; W 2.53 -1.72 -0.28; W -1.87 -0.13 -2.69; W 0.83 -1.69 -2.69; W -2.78 -1.74 -0.21; W -0.11 -3.28 -0.21; C 1.62 2.81 0.87"}}, "on the C site": {"solution energy, eV": {"against pure C": {"r²SCAN": 3.56, "PBEsol": 3.62, "RPBE": 3.65, "optB86b-vdW": 3.46}, "W-rich": {"r²SCAN": 3.48, "PBEsol": 3.41, "RPBE": 3.55, "optB86b-vdW": 3.3}, "C-rich": {"r²SCAN": 3.56, "PBEsol": 3.62, "RPBE": 3.65, "optB86b-vdW": 3.46}}, "agreement": "r²SCAN, PBEsol, RPBE and optB86b-vdW put its value against pure C from 3.46 to 3.65 eV, a spread of 5% of r²SCAN's value.", "in r²SCAN": {"guest's nearest atoms' distances, Å": {"C": [2.1], "W": [2.39, 2.39, 2.39, 2.4, 2.4, 2.4]}, "guest's Bader charge, e": -0.49, "guest's Bader volume, Å³": 11.1, "guest's moment, μB": 0.0, "relaxation volume, Å³": 5.9, "those distances in the perfect crystal, Å": {"W": [2.1, 2.1, 2.1, 2.1, 2.1, 2.1]}, "guest's distance from the site, Å": 2.48, "largest move of a host atom, Å": 0.34, "strain energy of the fixed cell, eV": 0.03, "atoms around the guest (x y z from it, Å)": "C 0.00 0.00 -2.10; W -1.02 -1.76 -1.25; W -1.02 1.76 -1.25; W 2.04 0.00 -1.25; W 0.95 1.64 1.47; W 0.95 -1.64 1.47; W -1.89 0.00 1.47; C -2.60 -1.50 0.12; C 0.00 -3.00 0.12; C -2.60 1.50 0.12; C 2.60 -1.50 0.12; C 0.00 3.00 0.12; C 2.60 1.50 0.12", "each Wyckoff site's energy over the lowest, with the quicker settings, eV": [["1a", 0.0], ["2d", 1.06]]}}, "added, as an interstitial": {"solution energy, eV": {"r²SCAN": 3.37, "PBEsol": 3.28, "RPBE": 3.46, "optB86b-vdW": 3.18}, "agreement": "r²SCAN, PBEsol, RPBE and optB86b-vdW put it from 3.18 to 3.46 eV, a spread of 8% of r²SCAN's value.", "in r²SCAN": {"form": "The guest lies off the sites, 2.11 Å from the nearest.", "guest's nearest atoms' distances, Å": {"C": [2.22, 2.23], "W": [2.42, 2.42, 2.42, 2.42, 2.42, 2.42]}, "guest's Bader charge, e": -0.28, "guest's Bader volume, Å³": 10.6, "guest's moment, μB": 0.0, "relaxation volume, Å³": 10.0, "atoms around the guest (x y z from it, Å)": "C 0.00 0.00 2.22; C 0.00 0.00 -2.23; W -1.00 -1.74 -1.35; W 2.01 0.00 -1.35; W -1.00 1.74 -1.35; W 1.00 -1.74 1.35; W -2.01 0.00 1.35; W 1.00 1.74 1.35; C 0.00 -3.01 0.00; C -2.61 -1.51 0.00; C 2.61 -1.51 0.00; C -2.61 1.51 0.00; C 2.61 1.51 0.00; C 0.00 3.02 0.00", "strain energy of the fixed cell, eV": 0.08}}}, "compared": {"W-rich": {"lowest of these sites": {"r²SCAN": "W site", "PBEsol": "W site", "RPBE": "W site", "optB86b-vdW": "W site"}, "each route's highest saddle over the guest on its lowest site, eV": {"as an interstitial": {"r²SCAN": 4.15, "PBEsol": 3.94, "RPBE": 4.12, "optB86b-vdW": 3.84}, "by W vacancies": {"r²SCAN": 4.11, "PBEsol": 4.53, "RPBE": 4.03, "optB86b-vdW": 4.29}}, "lowest of these routes": {"r²SCAN": "by W vacancies", "PBEsol": "as an interstitial", "RPBE": "by W vacancies", "optB86b-vdW": "as an interstitial"}}, "C-rich": {"lowest of these sites": {"r²SCAN": "W site", "PBEsol": "W site", "RPBE": "W site", "optB86b-vdW": "W site"}, "each route's highest saddle over the guest on its lowest site, eV": {"as an interstitial": {"r²SCAN": 4.2, "PBEsol": 4.05, "RPBE": 4.17, "optB86b-vdW": 3.91}, "by W vacancies": {"r²SCAN": 4.07, "PBEsol": 4.42, "RPBE": 3.97, "optB86b-vdW": 4.21}}, "lowest of these routes": {"r²SCAN": "by W vacancies", "PBEsol": "as an interstitial", "RPBE": "by W vacancies", "optB86b-vdW": "as an interstitial"}}}, "run_times": ["r²SCAN relaxation of the perfect supercell, in our DFT code (108 atoms): 67 s on 16 vCPUs (AMD EPYC).", "r²SCAN single points at the full cutoff, on the fine mesh with a search for lower electronic states, and on the coarse mesh, in our DFT code, 6 runs (108 to 109 atoms): 324 to 591 s each on 32 vCPUs (AMD EPYC, Intel Xeon).", "single points in PBEsol, RPBE, optB86b-vdW, in our DFT code, 4 runs (108 to 109 atoms): 104 to 702 s each on 8 vCPUs (AMD EPYC).", "relaxations of a reference crystal or molecule in each functional, in our DFT code, 8 runs (1 to 9 atoms): 5 to 50 s each on 8 vCPUs (AMD EPYC).", "a search for single sites' forms with the learned potential PET-OMat-S 1.0, which only proposes structures, 2 runs (108 atoms): 146 to 270 s each on 4 vCPUs (AMD EPYC).", "r²SCAN relaxations of one site, in our DFT code, 2 runs (108 atoms): 131 to 464 s each on 8 vCPUs (AMD EPYC).", "a search for forms and paths with the learned potential PET-OMat-S 1.0, which only proposes structures (109 atoms): 1,822 s on 8 vCPUs (AMD EPYC).", "a stretch of the search for the lowest path, which is many r²SCAN relaxations and elastic bands, in our DFT code, 2 runs (109 atoms): 1,828 to 2,904 s each on 16 vCPUs (AMD EPYC).", "single points in HSE06, in our DFT code (109 atoms): 48 s on one H200."]}